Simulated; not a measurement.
{"formula": "CdGeN2", "space_group": "Pna2_1", "property": "lattice thermal conductivity", "of": {"temperature_K": 300}, "method": {"name": "the phonons' Boltzmann equation with three-phonon, four-phonon and isotope scattering, and wave-like tunnelling between branches, on forces from r²SCAN", "program": "The DFT code, phono3py 4.13 and FourPhonon 1.3, with our own scripts for the force constants", "known_error": "In our test of r²SCAN near 300 K on 44 crystals that are bonded in three dimensions, it lay typically 13% above single crystals' measured values and 50% above polycrystals', and one in ten was off by a factor of 2."}, "notes": ["The crystal is taken as perfectly ordered, and any mixing of its elements on one kind of site, as in a solid solution, would usually lower the conductivity, and greatly if their masses differ widely.", "The conductivity is a mean over directions, for the perfect lattice as it is at 0 K, whether or not that survives to this temperature.", "The force constants were fitted to the forces in 86 randomly displaced supercells, with Born charges found by perturbation theory with r²SCAN.", "The strongest bonds set the cubic forces' share, which says little of a loosely held atom.", "The carriers' medians are weighted by the heat that each mode carries, and that of the free path needn't be the product of the other two. These medians follow whichever modes still carry the heat, so more scattering can raise them.", "Branches are counted from the lowest at each wavevector.", "The phonons' mesh has 441 wavevectors, and a listed mode's share of the heat is that of all its equivalent wavevectors together. The modes nearest Γ also stand for the longer waves that the mesh misses, so their shares, and those of the lowest frequencies, depend on the mesh.", "Tunnelling between branches is in the conductivity, and is left out of the shares of the heat and of the medians.", "The grains' walls are taken to scatter every phonon. The values by axis within one grain have the bulk crystal's tunnelling.", "Wavevectors q are in the reciprocal axes of the conventional cell.", "The remaining notes are on the crystal's structure and ground state.", "The gap in r²SCAN is typically 20 to 30% too narrow, by our tests."], "values": {"conductivity_W_per_m_K": 26, "conductivity_by_axis_W_per_m_K": {"a": 24, "b": 28, "c": 27}, "isotopically_pure_conductivity_W_per_m_K": 27, "conductivity_in_100_nm_grains_W_per_m_K": 6.9, "conductivity_by_axis_within_one_100_nm_grain_W_per_m_K": {"a": 6.3, "b": 7.5, "c": 7.0}, "frequency_below_which_heat_is_carried_in_100_nm_grains_cm-1": {"50%": 74, "90%": 224}, "percent_of_heat_by_the_lowest_three_branches_in_100_nm_grains": 63, "lattice_thermal_diffusivity_mm2_per_s": 11, "isochoric_heat_capacity_MJ_per_m3_K": 2.33, "heat_carriers": {"median_free_path_nm": 500, "median_speed_km_per_s": 3.1, "median_lifetime_ps": 120, "percent_of_heat_capacity_that_carries_half_the_heat": 0.34}, "frequency_below_which_heat_is_carried_cm-1": {"50%": 48, "90%": 93}, "percent_of_heat_by_frequency_cm-1": {"0 to 20": 3, "20 to 40": 31, "40 to 60": 31, "60 to 80": 23, "80 to 100": 4, "100 to 120": 2, "120 to 140": 2, "140 to 160": 0, "160 to 180": 0, "180 to 200": 1, "over 200": 5}, "percent_of_heat_by_branch": {"1": 33, "2": 29, "3": 26, "4": 1, "5": 1, "6": 0, "7 to 48": 9}, "modes_that_carry_the_most_heat": [{"branch": 3, "at": "q = (0, 1/7, 0)", "equivalent_wavevectors": 2, "frequency_cm-1": 43, "speed_km_per_s": 6.1, "lifetime_ps": 250, "percent_of_heat": 5.2}, {"branch": 3, "at": "q = (0, 0, 1/9)", "equivalent_wavevectors": 2, "frequency_cm-1": 46, "speed_km_per_s": 6.6, "lifetime_ps": 180, "percent_of_heat": 4.5}, {"branch": 3, "at": "q = (0, 1/7, 1/9)", "equivalent_wavevectors": 4, "frequency_cm-1": 61, "speed_km_per_s": 6.0, "lifetime_ps": 120, "percent_of_heat": 4.3}, {"branch": 3, "at": "q = (1/7, 0, 0)", "equivalent_wavevectors": 2, "frequency_cm-1": 51, "speed_km_per_s": 5.6, "lifetime_ps": 140, "percent_of_heat": 3.4}, {"branch": 1, "at": "q = (1/7, 1/7, 1/9)", "equivalent_wavevectors": 8, "frequency_cm-1": 39, "speed_km_per_s": 3.0, "lifetime_ps": 180, "percent_of_heat": 3.2}, {"branch": 3, "at": "q = (1/7, 0, 1/9)", "equivalent_wavevectors": 4, "frequency_cm-1": 63, "speed_km_per_s": 5.3, "lifetime_ps": 92, "percent_of_heat": 3.0}, {"branch": 2, "at": "q = (1/7, 1/7, 1/9)", "equivalent_wavevectors": 8, "frequency_cm-1": 44, "speed_km_per_s": 3.3, "lifetime_ps": 130, "percent_of_heat": 2.9}, {"branch": 1, "at": "q = (0, 0, 1/9)", "equivalent_wavevectors": 2, "frequency_cm-1": 19, "speed_km_per_s": 2.8, "lifetime_ps": 630, "percent_of_heat": 2.8}], "heat_capacity_weighted_anharmonic_linewidth_percent_of_frequency": 0.74, "cubic_forces_at_classical_thermal_displacements_percent_of_harmonic": 15, "four_phonon_percent_of_heat_carrying_phonons_scattering": 4, "tunnelling_percent_of_conductivity": 1}, "structure": {"cell": {"a": 5.613, "b": 6.891, "c": 5.425}, "sites": [["Cd", "4a", 0.0789, 0.1236, 0], ["Ge", "4a", 0.0662, 0.6254, 0.0033], ["N", "4a", 0.0475, 0.5928, 0.3435], ["N", "4a", 0.1143, 0.1576, 0.4151]], "relaxed_in": "r²SCAN", "starting_structure": "a calculated one from the Materials Project"}, "ground_state": {"method": "r²SCAN", "program": "dft", "energy_above_hull_meV_per_atom": 0, "magnetic_order": "none"}, "notes_on_the_results": {"notes": ["The conductivity would be 4% higher without four-phonon scattering, and unchanged in the relaxation-time approximation.", "Our own correction for the longest sound waves, which phono3py's mesh samples poorly, gives 21% of the conductivity.", "By the fitted force constants, the lowest optical mode at Γ is 89 cm⁻¹, moving the atoms mostly along a, with 91% of its kinetic energy on Cd; and the lowest mode of the waves that double the cell, at q = (0, 0, 1/2), is 73 cm⁻¹, moving the atoms mostly along a, with 76% of its kinetic energy on Cd and 16% on Ge.", "A separate calculation of its harmonic spectrum, by frozen waves, found no imaginary mode at its own wavevectors."]}, "run_times": {"this_property": ["Drawing of randomly displaced supercells: 2 s on 4 vCPUs (AMD EPYC).", "r²SCAN single point, 88 runs: from 9 s (64 atoms, 6 k-points) to 44 s (80 atoms, 12 k-points) on 16 vCPUs (AMD EPYC), summing to 28 min.", "r²SCAN single point, 2 runs (48 atoms, 9 k-points): 25 s each on 4 vCPUs (AMD EPYC).", "r²SCAN DFPT permittivity and Born charges with their ground state (16 atoms, 120 k-points, further k-points of its own for the field's response): 84 s on 16 vCPUs (AMD EPYC).", "phono3py and FourPhonon, phonon Boltzmann transport with three-phonon scattering and randomly sampled four-phonon processes, after a fit of force constants to given forces (16 atoms, 441 three-phonon q-points): 3.8 min on 16 vCPUs (AMD EPYC).", "Together these used 9.0 vCPU-hours."]}}